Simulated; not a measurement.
{"formula": "C11H14N4O7", "space_group": "P-1", "property": "relaxed structure and formation energy", "method": {"name": "r²SCAN+rVV10", "program": "dft", "known_error": "On molecular and organic crystals with hydrogen in our tests, none with a Hubbard U, it put 14 formation energies 0.1 eV per atom below their measured enthalpies, and made volumes 5% too small, on average. Its competing phases and elements may have used any of our builds. Put on one zero, their energies agreed within 0.13 meV per atom in nine of ten, but about one magnetic run in fifty ended in another state."}, "notes": ["The hull is built from a list of measured and predicted phases of these elements, in the same method. Most of those were relaxed by a learned potential and then loosely by DFT, which in a few left the potential's cell as it was.", "The formation energy leaves out zero-point energy, which matters with so much hydrogen, and in our tests those of compounds rich in N–H bonds lay 0.06 to 0.19 eV per atom below their measured enthalpies.", "The cohesive energy is relative to free atoms, and not to free molecules.", "An organic compound can lie far above the hull and still keep, since its bonds change only over high barriers.", "The groups are judged by their atoms' distances, and leave out bonds to metals.", "A label such as C1 counts that element's sites, in the structure's order.", "The formation energy is relative to graphite, H₂ molecules, O₂ molecules and N₂ molecules.", "Our list of phases has no other structure of this formula, so none was compared.", "In a crystal of molecules, the gap in r²SCAN+rVV10 was typically 35 to 45% narrower than by G₀W₀ in our tests."], "values": {"formation_energy_eV_per_atom": -0.209, "energy_above_hull_meV_per_atom": 456, "cohesive_energy_eV_per_atom": 4.56, "band_gap_eV": 2.07, "gap_is_direct": false, "least_direct_gap_eV": 2.14, "density_g_per_cm3": 1.66, "volume_Å3_per_atom": 8.72, "magnetic_order": "none", "covalent_groups_of_non_metals_per_formula_unit": {"C5H12N": 1, "C6H2N3O7": 1}, "dimensions_of_bonding": 0, "is_polar": false, "nearest_neighbours_Å": {"H–N": 1.02, "C–H": 1.08, "O–N": 1.22, "C–O": 1.24, "C–C": 1.37}, "neighbours": {"C1 and C3": "2 H at 1.09 Å (109° apart), 1 N at 1.49 to 1.50 Å and 1 C at 1.51 to 1.52 Å (N–C–C 110 to 111°)", "C2, C7 and C11": "2 H at 1.09 to 1.10 Å (107 to 108° apart) and 2 C at 1.51 to 1.52 Å (C–C–C 110 to 113°)", "C4, C8 and C9": "2 C at 1.37 to 1.46 Å and 1 N at 1.43 to 1.45 Å", "C5 and C10": "1 H at 1.08 Å and 2 C at 1.37 to 1.39 Å (C–C–C 118 to 120°)", "C6": "1 O at 1.24 Å and 2 C at 1.46 Å", "H1": "1 N at 1.02 Å, facing 1 O at 2.15 Å (N–H···O 132°)", "H2, H3, H5, H6, H7, H8, H9, H10, H11, H12, H13 and H14": "1 C at 1.08 to 1.10 Å", "H4": "1 N at 1.04 Å, facing 1 O at 1.75 Å (N–H···O 161°)", "O1, O2, O4, O5, O6 and O7": "1 N at 1.22 to 1.24 Å", "O3": "1 C at 1.24 Å", "N1": "2 H at 1.02 and 1.04 Å (106° apart) and 2 C at 1.49 and 1.50 Å (C–N–C 113°)", "N2, N3 and N4": "2 O at 1.22 to 1.24 Å (123 to 124° apart) and 1 C at 1.43 to 1.45 Å"}, "lowest_mixture_of_other_formulas": [{"formula": "NH4HCO3", "space_group": "Pccn", "share_of_atoms": 0.486, "formation_energy_eV_per_atom": -0.965, "structure_is_from": "the Materials Project"}, {"formula": "NH4CH2O2N", "space_group": "Ibam", "share_of_atoms": 0.267, "formation_energy_eV_per_atom": -0.731, "structure_is_from": "the Materials Project"}, {"formula": "C", "share_of_atoms": 0.233}, {"formula": "N2", "space_group": "P4_2/mnm", "share_of_atoms": 0.014, "formation_energy_eV_per_atom": -0.047, "structure_is_from": "the Materials Project"}], "energy_above_that_mixture_meV_per_atom": 456}, "structure": {"cell": {"a": 6.55, "b": 9.177, "c": 11.677, "alpha": 104.35, "beta": 94.38, "gamma": 110.31}, "sites": [["C", "2i", 0.053, 0.2684, 0.0973], ["C", "2i", 0.1289, 0.8649, 0.9997], ["C", "2i", 0.211, 0.6004, 0.8384], ["C", "2i", 0.2129, 0.9057, 0.5183], ["C", "2i", 0.2415, 0.9743, 0.4253], ["C", "2i", 0.2364, 0.9992, 0.643], ["C", "2i", 0.2914, 0.7984, 0.0455], ["C", "2i", 0.3089, 0.1415, 0.4494], ["C", "2i", 0.3183, 0.1736, 0.6577], ["C", "2i", 0.3544, 0.2433, 0.5665], ["C", "2i", 0.3881, 0.7262, 0.9416], ["H", "2i", 0.0763, 0.4256, 0.2656], ["H", "2i", 0.0538, 0.9141, 0.072], ["H", "2i", 0.1418, 0.3695, 0.0638], ["H", "2i", 0.1176, 0.7567, 0.7614], ["H", "2i", 0.1719, 0.2261, 0.134], ["H", "2i", 0.1189, 0.4923, 0.8636], ["H", "2i", 0.2145, 0.9636, 0.9625], ["H", "2i", 0.2049, 0.7049, 0.0873], ["H", "2i", 0.212, 0.8981, 0.3339], ["H", "2i", 0.2812, 0.5642, 0.7596], ["H", "2i", 0.4244, 0.8941, 0.115], ["H", "2i", 0.4145, 0.3741, 0.5843], ["H", "2i", 0.4905, 0.8234, 0.9082], ["H", "2i", 0.4942, 0.6679, 0.9701], ["O", "2i", 0.0916, 0.6539, 0.3792], ["O", "2i", 0.1865, 0.671, 0.5654], ["O", "2i", 0.1932, 0.9419, 0.7278], ["O", "2i", 0.2228, 0.249, 0.8418], ["O", "2i", 0.336, 0.123, 0.2531], ["O", "2i", 0.3514, 0.3527, 0.3699], ["O", "2i", 0.4715, 0.5917, 0.1936], ["N", "2i", 0.0452, 0.6652, 0.8003], ["N", "2i", 0.1577, 0.7322, 0.4865], ["N", "2i", 0.3341, 0.2101, 0.3513], ["N", "2i", 0.3599, 0.2839, 0.7773]], "relaxed_in": "r²SCAN+rVV10", "before_relaxation": {"source": "a measured one from the Crystallography Open Database", "space_group": "P-1", "cell": {"a": 6.875, "b": 9.347, "c": 11.92, "alpha": 105.39, "beta": 91.86, "gamma": 111.34}, "sites": [["C", "2i", 0.0417, 0.2736, 0.1056], ["C", "2i", 0.1237, 0.8534, 0.9916], ["C", "2i", 0.215, 0.6041, 0.8266], ["C", "2i", 0.221, 0.906, 0.5172], ["C", "2i", 0.2373, 0.9734, 0.4266], ["C", "2i", 0.2578, 0.998, 0.6402], ["C", "2i", 0.2784, 0.7893, 0.031], ["C", "2i", 0.2983, 0.1372, 0.4509], ["C", "2i", 0.3241, 0.1688, 0.6544], ["C", "2i", 0.3457, 0.2371, 0.5657], ["C", "2i", 0.3775, 0.727, 0.9274], ["H", "2i", 0.035, 0.404, 0.263], ["H", "2i", 0.0567, 0.8894, 0.0577], ["H", "2i", 0.1225, 0.3629, 0.0775], ["H", "2i", 0.129, 0.758, 0.7649], ["H", "2i", 0.1376, 0.2297, 0.1305], ["H", "2i", 0.1417, 0.5077, 0.8488], ["H", "2i", 0.1989, 0.9451, 0.9646], ["H", "2i", 0.2056, 0.7032, 0.0639], ["H", "2i", 0.207, 0.9083, 0.349], ["H", "2i", 0.2843, 0.5754, 0.7596], ["H", "2i", 0.3874, 0.8743, 0.0915], ["H", "2i", 0.3911, 0.348, 0.5817], ["H", "2i", 0.4643, 0.8164, 0.9011], ["H", "2i", 0.4684, 0.6791, 0.9523], ["O", "2i", 0.1002, 0.6567, 0.3809], ["O", "2i", 0.1961, 0.6713, 0.5574], ["O", "2i", 0.2397, 0.944, 0.7256], ["O", "2i", 0.2416, 0.2472, 0.8401], ["O", "2i", 0.2936, 0.1182, 0.2552], ["O", "2i", 0.3397, 0.3481, 0.3766], ["O", "2i", 0.4659, 0.6049, 0.1987], ["N", "2i", 0.0594, 0.6685, 0.7932], ["N", "2i", 0.1657, 0.7337, 0.4836], ["N", "2i", 0.3118, 0.2055, 0.3548], ["N", "2i", 0.3703, 0.2768, 0.7742]]}}, "measured": ["Measured at an unlisted temperature: a = 6.875 Å, b = 9.347 Å, c = 11.920 Å, α = 105.39°, β = 91.86° and γ = 111.34° (Acta Crystallographica E, 2005; COD 2207560). The relaxed volume is 7.8% smaller. In the measured cell, the relaxed fractional coordinates put the farthest atom 0.33 Å from its measured place."], "notes_on_the_results": {"notes": ["DFT reaches this structure both by itself and after a learned potential has taken the relaxation's first steps. No distortion of lower symmetry was looked for, except any that an order of spins or orbitals brings, so the crystal may be unstable against one.", "Its volume ends 8% smaller than in the measured structure from which it began. The calculation leaves out thermal and zero-point expansion.", "The strongest bonds, judged by their lengths, form separate C₅H₁₂N and C₆H₂O₇N₃ groups, and the shortest contact between those is H–O at 1.75 Å. Between atoms other than H it is O–N at 2.75 Å.", "No moments survive from a start with parallel spins.", "The band gap is indirect, from the zone-boundary point k = (0, 0.5, 0) to the zone-boundary point k = (0.5, 0, −0.5). The least direct gap lies at the zone-boundary point k = (0, 0, 0.5). Here k is in the reciprocal axes of the conventional cell."]}, "run_times": {"relaxation_and_ground_state": ["The learned potential PET-MAD, first guess at the structure, which DFT may not use (72 atoms): 42 s on 4 vCPUs (AMD EPYC).", "r²SCAN+rVV10 single point, 2 runs (72 atoms, 18 k-points, spin-polarised): 16 to 28 s each on 16 vCPUs (Intel Xeon).", "r²SCAN+rVV10 relaxation, 5 runs (72 atoms): from 11 s (12 k-points, 2 steps) to 72 s (18 k-points, 14 steps) on 16 vCPUs (Intel Xeon), summing to 2.8 min.", "r²SCAN+rVV10 single point with band energies, 2 runs (72 atoms, 18 k-points): 20 s (bands at 36 k-points) and 56 s (bands at 84 k-points) on 16 vCPUs (Intel Xeon).", "Together these used 80 vCPU-minutes."]}}